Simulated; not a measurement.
{"formula": "Ca2MgPd5Zn2", "space_group": "P4/mbm", "property": "Bader charges", "method": {"name": "r²SCAN, with Bader's analysis of the density", "program": "our DFT code", "known_error": "In our tests on over 100 crystals, our DFT code's and VASP's mean charges of an element differed by 0.01 e in the median, and by about 0.3 e at most, in perchlorates, where our DFT code's match a calculation with all the electrons."}, "notes": ["Sites are numbered by element in the order of the structure's list, and are given only where an element's atoms differ by 0.05 e or more.", "A Bader charge is not an oxidation state: in a salt it's usually smaller, and in an alloy it also counts how the atoms share the space.", "Our own script averages the atoms' charges, and gives any maximum of the density on a bond between two like atoms of a non-metal or metalloid to those atoms.", "Electrons between the atoms, as in an electride, count as an atom's unless the density has a maximum there."], "structure": {"cell": {"a": 9.806, "c": 3.664}, "sites": [["Ca", "4g", 0.1749, 0.6749, 0], ["Mg", "2a", 0, 0, 0], ["Pd", "2c", 0, 0.5, 0.5], ["Pd", "8j", 0.0663, 0.2048, 0.5], ["Zn", "4g", 0.3765, 0.8765, 0]], "relaxed_in": "r²SCAN", "starting_structure": "a calculated one from the Alexandria database"}, "values": {"mean_charges_e": {"Ca": 1.39, "Mg": 1.54, "Pd": -0.93, "Zn": 0.17}, "charges_of_unlike_sites_e": {"Pd1": -0.74, "Pd2": -0.98}, "mean_basin_volumes_Å3": {"Ca": 13.0, "Mg": 6.3, "Pd": 23.5, "Zn": 13.0}}, "ground_state": {"method": "r²SCAN", "program": "our DFT code", "energy_above_hull_meV_per_atom": 58, "magnetic_order": "none"}, "run_times": {"this_property": ["Our DFT code, r²SCAN single point with Bader charges (20 atoms, 252 k-points): 31 s on 16 vCPUs (Intel Xeon)."]}}